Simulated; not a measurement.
{"material": "amorphous Sn₈Ge₆Te₈₆", "family": "selector and phase-change alloys", "design": {"base": "Te", "second": "Sn", "second_percent": 8, "third": "Ge", "third_percent": 6, "fourth": null, "fourth_percent": 0}, "nominal_atomic_percent": {"Ge": 6.0, "Sn": 8.0, "Te": 86.0}, "method": "One cell of this glass, which learned potentials quenched from the melt and DFT then relaxed. One cell's values scatter about the glass's. The melts were cooled under a load, which was chosen to bring six trial glasses near their measured densities. So fast a quench leaves more disorder than a real glass has, and the composition may really crystallise or unmix. VASP then calculated the cells in r²SCAN+rVV10 at one k-point, without spin. A cell counts as relaxed if no force is over 0.15 eV/Å. A learned potential proposes how the ions follow a strain or a field, and directions in which it slides are pinned. That can leave one cell's modulus a fifth too high. The moduli are Voigt's averages, an upper bound. Neighbours are counted within 0.4 Å of the sum of their covalent radii but not across four-membered rings, and their means are over the atoms. The mean bond length averages each kind of bond's median. The formation energy is from the elements' crystals and molecules, whose runs had their own cutoff and k-meshes, with no correction. The electrons' responses are plain r²SCAN's. The spectrum is of independent electrons on a finer mesh, with the empty bands raised by HSE06's shift. Tauc's line is fitted where α is 100,000 to 400,000 per cm. The index is at 1550 nm, from that spectrum alone. The index leaves out the defects' absorption, below the Tauc gap or under 0.25 eV in r²SCAN. A nearly gapless cell's index can be a fifth from the others'.", "check_against_measurements": {"summary": "Against measurements on chalcogenide films and glasses, this method's mean error, and its root-mean-square error in a change, were: density 3% low and 4% (32 cases, and 1 with no value); Young's modulus 14% low and 20% (32 cases); index 7% high and 11% (18 cases); dielectric constant κ 4% high and 24% (8 cases, and 2 with no value); Tauc gap 22% low and 29% (27 cases). Over amorphous materials of all sorts, they were 1% high and 2% for 50 bond lengths, and 1% high and 13% for 53 coordination numbers. Between like materials the Tauc gap did no better than predicting no change. There were too few cases to judge dielectric constant κ. No formation energy or thermal conductivity was compared.", "properties": {"density": {"bar": "met", "least_change_taken_as_resolved": "10%"}, "Young's modulus": {"bar": "missed, with an error in a change of 20%, against a bar of 13% and 44% for predicting no change", "least_change_taken_as_resolved": "22%"}, "refractive index": {"bar": "missed, with an error in a change of 11%, against a bar of 3.5% and 22% for predicting no change", "least_change_taken_as_resolved": "13%"}, "mean bond length": {"bar": "missed, with an error in a change of 2.7% among films, against a bar of 2% and 22% for predicting no change", "least_change_taken_as_resolved": "4%"}, "mean coordination number": {"bar": "missed, with an error in a change of 13% (15% among films), against a bar of 10% and 69% for predicting no change", "least_change_taken_as_resolved": "17%"}}, "failed": {"Tauc gap, between like materials": "an error in a change of 29%, against a bar of 9% and 24% for predicting no change"}}, "atoms_in_the_cell": {"Ge": 6, "Sn": 8, "Te": 86}, "density_g_per_cm3": 5.806, "youngs_modulus_gpa": 19.777, "mean_coordination": 2.56, "mean_bond_length_angstrom": 2.868, "formation_energy_ev_per_atom": 0.056, "refractive_index": 5.221, "tauc_gap_ev": 0.305, "bulk_modulus_gpa": 17.862, "shear_modulus_gpa": 7.517, "hse06_gap_between_levels_at_gamma_ev": 0.487, "failures": ["It gave no response to a field. Its gap in r²SCAN is under 0.25 eV, which is too narrow for a finite field."], "structure_from_the_learned_potential": {"cubic_cell_side_angstrom": 15.131, "positions_angstrom": {"Ge": [[7.527, 2.229, 14.653], [7.488, 7.508, 11.67], [0.596, 1.266, 2.233], [5.881, 5.821, 0.86], [14.893, 5.389, 11.415], [3.851, 12.055, 9.122]], "Sn": [[4.581, 8.153, 8.177], [11.533, 7.836, 12.819], [4.327, 2.105, 3.434], [7.441, 11.749, 6.474], [9.655, 0.402, 5.897], [1.37, 13.892, 11.422], [14.995, 7.246, 3.122], [3.828, 4.512, 9.989]], "Te": [[1.496, 11.032, 9.75], [4.777, 2.925, 7.376], [14.093, 13.852, 7.943], [13.543, 12.973, 12.726], [0.275, 9.542, 15.099], [0.482, 5.281, 13.951], [6.387, 1.377, 5.591], [4.731, 11.735, 5.115], [2.331, 5.783, 2.234], [6.008, 4.839, 3.284], [7.467, 1.577, 2.013], [13.702, 9.895, 4.545], [10.323, 11.306, 7.367], [4.44, 0.688, 9.279], [6.653, 7.527, 6.059], [4.631, 2.212, 11.641], [11.33, 10.706, 14.525], [14.144, 1.265, 14.154], [8.167, 9.385, 4.472], [5.794, 9.059, 13.109], [9.977, 4.286, 2.154], [7.718, 11.632, 0.916], [10.035, 2.92, 14.195], [12.585, 11.211, 10.767], [2.271, 3.283, 5.368], [3.456, 8.436, 11.533], [12.312, 6.181, 5.25], [10.208, 12.217, 3.186], [0.27, 7.956, 6.061], [12.3, 5.841, 8.313], [11.493, 8.918, 6.03], [4.41, 13.465, 11.233], [8.681, 3.96, 7.057], [6.282, 9.606, 2.381], [9.244, 13.809, 14.109], [2.686, 2.698, 0.947], [4.439, 11.424, 14.912], [9.504, 6.253, 8.426], [2.117, 0.266, 4.351], [2.047, 11.265, 13.657], [15.001, 4.373, 7.737], [12.294, 5.36, 11.296], [3.839, 7.426, 0.572], [11.245, 9.03, 1.583], [1.446, 1.619, 12.788], [7.572, 14.362, 7.928], [2.587, 12.946, 2.832], [8.364, 13.1, 10.308], [0.061, 3.715, 3.574], [0.514, 7.605, 10.122], [4.436, 7.002, 4.394], [7.953, 13.587, 4.135], [1.302, 9.756, 2.565], [0.894, 13.833, 0.747], [11.666, 13.119, 5.519], [2.096, 6.2, 7.837], [13.493, 13.024, 1.644], [8.619, 10.407, 13.545], [3.76, 0.378, 14.903], [6.372, 6.104, 9.69], [8.042, 7.264, 0.578], [13.489, 14.87, 3.74], [3.306, 5.858, 12.501], [13.023, 7.165, 0.468], [3.474, 13.539, 6.969], [9.651, 5.651, 4.546], [11.046, 13.554, 9.649], [11.434, 1.912, 3.171], [5.428, 14.696, 1.872], [12.117, 0.125, 11.635], [5.957, 10.5, 9.105], [9.488, 8.997, 10.75], [0.146, 11.396, 7.343], [8.966, 5.975, 13.4], [0.531, 3.124, 10.231], [14.181, 9.133, 12.109], [10.929, 0.559, 0.347], [13.375, 3.949, 14.976], [2.888, 9.582, 5.729], [10.638, 2.444, 10.052], [7.97, 2.493, 9.435], [1.393, 0.073, 8.711], [7.258, 0.284, 12.944], [13.093, 2.699, 5.504], [12.027, 1.349, 7.85], [5.801, 4.075, 13.996]]}}, "structure_relaxed_by_dft": {"cubic_cell_side_angstrom": 15.233, "positions_angstrom": {"Ge": [[7.585, 2.312, 14.672], [7.335, 7.477, 11.844], [0.587, 1.266, 2.286], [6.002, 5.757, 0.908], [14.902, 5.528, 11.432], [3.833, 12.094, 9.076]], "Sn": [[4.517, 8.219, 8.083], [11.721, 8.2, 12.875], [4.245, 1.951, 3.551], [7.6, 11.681, 6.596], [9.909, 0.087, 6.042], [1.167, 14.194, 11.205], [14.7, 7.029, 3.142], [3.614, 4.512, 9.923]], "Te": [[1.391, 11.173, 9.58], [4.967, 2.998, 7.3], [14.24, 14.27, 7.865], [13.558, 12.712, 13.007], [0.088, 9.559, 15.176], [0.501, 5.312, 13.932], [6.454, 1.347, 5.461], [4.833, 11.66, 5.201], [2.431, 5.613, 2.629], [6.123, 4.636, 3.317], [7.576, 1.763, 1.988], [14.227, 9.883, 4.042], [10.439, 11.35, 7.544], [4.586, 0.709, 9.319], [6.879, 7.541, 6.224], [4.585, 2.276, 11.616], [11.141, 10.955, 14.591], [14.374, 1.276, 14.373], [8.525, 9.3, 4.565], [5.592, 8.886, 13.248], [10.165, 4.292, 2.036], [7.661, 11.778, 1.181], [10.098, 2.986, 14.103], [12.794, 11.236, 10.772], [2.492, 3.219, 5.675], [3.342, 8.481, 11.494], [12.347, 6.229, 5.176], [10.021, 12.143, 3.005], [0.282, 7.921, 5.962], [12.111, 7.484, 8.721], [11.543, 8.847, 6.119], [4.164, 13.632, 11.206], [9.215, 4.09, 7.548], [6.482, 9.59, 2.639], [9.13, 13.896, 14.128], [2.663, 2.937, 1.178], [4.2, 11.242, 0.441], [9.481, 6.598, 8.853], [2.141, 0.083, 4.333], [2.025, 11.421, 14.117], [14.515, 4.144, 7.924], [12.312, 5.761, 11.302], [3.75, 7.1, 0.688], [11.108, 9.107, 1.476], [1.614, 1.597, 12.969], [7.695, 14.345, 7.982], [2.847, 12.984, 2.754], [8.65, 13.361, 10.388], [15.216, 3.602, 3.727], [0.504, 7.601, 9.974], [4.732, 6.831, 4.541], [8.108, 13.739, 4.347], [1.348, 9.518, 2.486], [1.092, 14.022, 0.679], [11.763, 12.953, 5.509], [1.789, 6.089, 7.799], [13.819, 12.854, 1.504], [8.451, 10.54, 13.526], [3.678, 0.503, 15.02], [6.316, 6.122, 9.872], [8.123, 7.314, 0.589], [13.503, 14.717, 3.561], [3.182, 5.897, 12.438], [12.913, 7.277, 0.337], [3.66, 13.584, 6.907], [9.737, 5.629, 4.385], [11.38, 13.752, 9.688], [11.437, 1.726, 2.878], [5.522, 14.996, 1.883], [12.447, 15.182, 11.884], [5.977, 10.581, 9.159], [9.026, 9.333, 10.974], [0.119, 11.754, 7.233], [9.021, 6.092, 13.485], [0.487, 3.275, 10.308], [14.418, 9.236, 12.171], [10.887, 0.571, 0.064], [13.441, 3.948, 14.805], [2.87, 9.523, 5.734], [11.294, 2.462, 10.688], [8.638, 2.562, 9.74], [1.482, 0.255, 8.573], [7.173, 0.361, 12.992], [13.019, 2.55, 5.103], [12.576, 1.989, 8.237], [5.805, 4.112, 14.087]]}}, "run_times": ["melt and quench on a learned NEP in LAMMPS, and an anneal on PET-MAD-S 1.6, 6 runs (100 atoms): 918 to 974 s each on 4 vCPUs (AMD EPYC).", "r²SCAN+rVV10 relaxation in VASP, 6 runs (100 atoms): 821 to 1,880 s each on 16 vCPUs (AMD EPYC, Intel Xeon).", "r²SCAN response to a field in VASP, with no result, 3 runs: 110 to 133 s each on 16 vCPUs (AMD EPYC).", "r²SCAN+rVV10 elastic constants in VASP, 6 runs (100 atoms): 1,141 to 2,086 s each on 16 vCPUs (AMD EPYC, Intel Xeon).", "HSE06 levels in VASP, 4 runs (100 atoms): 220 to 284 s each on 16 vCPUs (AMD EPYC).", "r²SCAN optical spectrum in VASP, 4 runs (100 atoms): 652 to 795 s each on 16 vCPUs (AMD EPYC).", "r²SCAN response to a field in VASP (100 atoms): 6,120 s on 16 vCPUs (Intel Xeon)."]}